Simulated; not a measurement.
{"series": "Capture at the levels of C_O–Cl_O in α-Al₂O₃", "what_changes": "the charge", "about": "These values are gathered from the members' own records, and the series may have further members that aren't given here. A pair of members is compared in the methods that have both. The methods disagree on it if two put it in opposite orders, each by more than any stated margin, and it's otherwise too close to tell if one is within that margin. Signs are counted likewise. A percentage is null where the mean size is within the margin. Agreement between methods doesn't show that they're right.", "quantities": [{"quantity": "the level above the valence band, in eV", "methods_and_checks": ["DFT, in supercells of 120 to 224 sites, with the screened hybrid HSE06, r²SCAN with 1/ε∞ of exact exchange (DD-r²SCAN), the middle-range hybrid HISS and plain r²SCAN. Each has its own band edges and its own curves, along the line between the two charges' minima. A small v is a vacancy. HSE06's levels passed their lab check, missing 55 measured ones, mostly in Si, Ge and GaN, by 0.13 eV on average (10% of the gap), while HISS's and r²SCAN's failed it. HSE06's differences within a host missed by 0.14 eV, nearly their own mean size, its only three in oxides were about 0.4 eV too shallow, and no gate oxide or silicon nitride was checked."], "members": [{"member": "(+3/+2)", "note": "+2 is never the stable charge. Its own record has further notes. In C_O–Cl_O(+3), C has left its site."}, {"member": "(+2/+1)", "note": "+2 is never the stable charge. Its own record has further notes.", "HSE06": 2.12, "DD-r²SCAN": 3.24, "HISS": 2.79, "r²SCAN": 1.35}, {"member": "(+1/0)", "note": "Its own record has further notes.", "HSE06": 3.54, "DD-r²SCAN": 4.44, "HISS": 4.1, "r²SCAN": 2.63}]}, {"quantity": "the mean of the two charges' relaxation energies, in eV", "methods_and_checks": ["DFT, in supercells of 120 to 224 sites, with the screened hybrid HSE06, r²SCAN with 1/ε∞ of exact exchange (DD-r²SCAN), the middle-range hybrid HISS and plain r²SCAN. Each has its own band edges and its own curves, along the line between the two charges' minima. A small v is a vacancy. These missed their lab check: 20 in HSE06, mostly in GaN, were too large by 0.17 eV on average (53% of their mean), as an offset and not a factor, though changes within a host were good to 28%."], "members": [{"member": "(+3/+2)", "note": "+2 is never the stable charge. Its own record has further notes. In C_O–Cl_O(+3), C has left its site."}, {"member": "(+2/+1)", "note": "+2 is never the stable charge. Its own record has further notes.", "HSE06": 1.85, "HISS": 2.01, "r²SCAN": 1.74}, {"member": "(+1/0)", "note": "Its own record has further notes.", "HSE06": 2.03, "DD-r²SCAN": 2.09, "HISS": 2.1, "r²SCAN": 1.89}]}, {"quantity": "the classical barrier to capturing a hole, in eV, where the level is in the gap and the curves give one under 2.5", "methods_and_checks": ["DFT, in supercells of 120 to 224 sites, with the screened hybrid HSE06, r²SCAN with 1/ε∞ of exact exchange (DD-r²SCAN), the middle-range hybrid HISS and plain r²SCAN. Each has its own band edges and its own curves, along the line between the two charges' minima. A small v is a vacancy. These missed their lab check: half of 16 in HSE06 were 0.12 to 2.3 eV where the measured activation energy is under 0.09, so a high one doesn't show that the real capture is slow."], "members": [{"member": "(+3/+2)", "note": "+2 is never the stable charge. Its own record has further notes. In C_O–Cl_O(+3), C has left its site."}, {"member": "(+2/+1)", "note": "+2 is never the stable charge. Its own record has further notes. HSE06's is not found, as the level stops moving.", "r²SCAN": 0.0}, {"member": "(+1/0)", "note": "Its own record has further notes."}]}]}